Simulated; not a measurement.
{"formula": "YbB6", "space_group": "Pm-3m", "property": "plasma frequency and Fermi velocity", "method": {"name": "r²SCAN", "program": "The DFT code and BoltzTraP2 26.3.1", "known_error": "In our tests on 28 metals, its plasma frequencies missed the measured ones by 13% in the median and were mostly too high, most of all in the magnets Fe and FeSn, at 1.7 and 2.6 times the measured."}, "notes": ["BoltzTraP2 interpolated the bands from 11968 irreducible k-points. The sums over the Fermi surface are at 300 K, without spin–orbit coupling. The plasma frequency is Drude's, unscreened. All electrons are taken to have one mean free path λ, which isn't calculated. Correlations that make electrons heavier are left out.", "The remaining notes are on the crystal's structure and ground state.", "r²SCAN binds trivalent Yb too weakly, by about 0.6 eV for each Yb atom beyond its usual error, and divalent YbCl₂ by 0.4, in our tests against measurement. It also puts Yb's filled 4f levels too high, which narrows the gap of a compound of divalent Yb or closes it."], "caution": "Some of these results are doubtful; see the notes after them.", "values": {"plasma_frequency_eV": 1.57, "rms_fermi_velocity_1e5_m_per_s": 2.14, "resistivity_times_mean_free_path_1e-16_ohm_m2": 53.1}, "structure": {"cell": {"a": 4.111}, "sites": [["Yb", "1a", 0, 0, 0], ["B", "6f", 0.2006, 0.5, 0.5]], "relaxed_in": "r²SCAN", "starting_structure": "a calculated one from the Materials Project"}, "measured": ["The measured band gap is 0.32 eV, at about 30 K, by angle-resolved photoemission, on a single crystal, taken here to be of the form with space group Pm-3m (Kang et al., arXiv:1508.07212, 2015).", "A measured gap includes the effects of vibrations and of spin–orbit coupling, which usually narrow it, and an optical one is lower again by the exciton's binding. Where the gap is indirect, a value that isn't said to be direct or indirect may be the lowest direct gap."], "ground_state": {"method": "r²SCAN", "program": "dft", "energy_above_hull_meV_per_atom": 0, "magnetic_order": "none"}, "notes_on_the_results": {"notes": ["A gap has been measured in this crystal, though the bands that are used here have none. So it may really be no metal, and the results hold only for the calculated state.", "On their own k-mesh, these sums have 0.20 states per eV and atom at the Fermi level.", "The remaining notes are on the crystal's structure and ground state.", "Spin–orbit coupling takes the ground state's density of states at the Fermi level from 0.25 to 0.50 per eV per atom."]}, "run_times": {"this_property": ["r²SCAN single point with band energies, 9 runs (7 atoms, 686 k-points): from 5 s (bands at 56 k-points) to 11 s (bands at 320 k-points) on 4 vCPUs (AMD EPYC), summing to 72 s.", "r²SCAN single point with band energies, 9 runs (7 atoms, 686 k-points): from 6 s (bands at 670 k-points) to 17 s (bands at 2,393 k-points) on 16 vCPUs (AMD EPYC), summing to 2.0 min.", "BoltzTraP2, band interpolation and Boltzmann transport, 5 runs (7 atoms, 8 bands): from 19 s (56 irreducible k-points) to 57 s (1,632 irreducible k-points) on 4 vCPUs (AMD EPYC), summing to 2.4 min.", "BoltzTraP2, band interpolation and Boltzmann transport, 2 runs (7 atoms, 8 bands): 3.9 min (4,324 irreducible k-points) and 26 min (11,968 irreducible k-points) on 32 vCPUs (AMD EPYC).", "Together these used 17 vCPU-hours."]}}